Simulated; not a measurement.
{"formula": "In3Te", "space_group": "I4/mmm", "property": "electric field gradients and quadrupole couplings", "method": {"name": "r²SCAN+rVV10", "program": "dft", "known_error": "In our tests on 74 crystals, 83 quadrupole couplings of various elements lay typically 10% from the measured ones, and within 25% four times in five, though small ones can be far off."}, "notes": ["The gradients are for atoms at rest. Vzz is the tensor's principal value of largest size. A coupling is the size of eQVzz/h, for the isotope's tabulated quadrupole moment Q (Stone, IAEA, INDC(NDS)-0833, 2021). A site's number counts its element's sites in the structure's order.", "Spin–orbit coupling is left out, which can move the gradients at and beside In and Te. In our tests it moved some heavy elements' by next to nothing, and Bi's in Bi₂Se₃ by over half."], "caution": "Some of these results are doubtful; see the notes after them.", "values": {"sites": {"In1": {"Vzz_1e21_V_per_m2": -5.42, "asymmetry": 0.83, "Vzz_axis": "at right angles to c", "isotope": "115In", "quadrupole_coupling_size_MHz": 101, "highest_NQR_line_MHz": 15.9}, "In2": {"Vzz_1e21_V_per_m2": 7.58, "asymmetry": 0.0, "Vzz_axis": "along c", "isotope": "115In", "quadrupole_coupling_size_MHz": 141, "highest_NQR_line_MHz": 23.6}, "In3": {"Vzz_1e21_V_per_m2": -2.92, "asymmetry": 0.0, "Vzz_axis": "along c", "isotope": "115In", "quadrupole_coupling_size_MHz": 54.4, "highest_NQR_line_MHz": 9.07}, "Te": {"Vzz_1e21_V_per_m2": -1.85, "asymmetry": 0.0}}}, "structure": {"cell": {"a": 4.645, "c": 21.137}, "sites": [["In", "4c", 0, 0.5, 0], ["In", "4d", 0, 0.5, 0.25], ["In", "4e", 0, 0, 0.1318], ["Te", "4e", 0, 0, 0.3802]], "relaxed_in": "r²SCAN+rVV10", "starting_structure": "a calculated one from the Alexandria database"}, "ground_state": {"method": "r²SCAN+rVV10", "program": "dft", "energy_above_hull_meV_per_atom": 137, "magnetic_order": "none"}, "notes_on_the_results": {"notes": ["At In3, a coarser mesh of k-points changes the gradient by 7%.", "By Löwdin's projections, In1's p orbital along the axis of Vzz holds 0.54 electrons, and the two across it 0.46 each on average; In2's p orbital along the axis of Vzz holds 0.43 electrons, and the two across it 0.54 each on average; In3's p orbital along the axis of Vzz holds 0.53 electrons, and the two across it 0.48 each on average. These counts move charge from anions to cations, so they compare only between sites with like neighbours, and to about 0.03 electron. In our tests an imbalance of under 0.2 electron followed the gradient poorly.", "At Te, a coarser mesh of k-points may change the gradient by up to a quarter, or by 0.04 × 10²¹ V/m² where it is small.", "Where the asymmetry is near 1, Vzz's sign and axis say little."]}, "run_times": {"this_property": ["r²SCAN+rVV10 single point with electric field gradients, 2 runs (8 atoms): 18 s (800 k-points) and 20 s (1,944 k-points) on 16 vCPUs (Intel Xeon).", "r²SCAN+rVV10 single point (8 atoms, 512 k-points): 34 s on 4 vCPUs (Intel Xeon).", "Together these used 12 vCPU-minutes."]}}